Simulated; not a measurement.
{"formula": "CsBiS2", "space_group": "P2_1/c", "property": "orbital make-up of the electronic states", "method": {"name": "r²SCAN+rVV10, with Löwdin's projections of the states", "program": "our DFT code", "known_error": "In our tests on 61 crystals, our DFT code and VASP agreed within 0.05 eV on a centre and 1 point on a share nine times in ten, but another choice of orbitals often changes a share by 10 to 60% of itself, and typically moves a centre by 0.1 eV, or by 0.3 for an early metal's d and 0.7 for a metal's p."}, "notes": ["Our DFT code projects the states on free atoms' orbitals, made orthogonal by Löwdin's method, and our own script averages over energy, so counts and shares are approximate.", "A shell's centre is the mean energy of the middle 80% of its filled states, over all its element's atoms, and its marks are the means around their 10% and 90% points. Its count includes its share of the bonds, so a formally empty shell has one too.", "Energies are from the valence-band top, and states are counted down to −17 eV. A shell may have gaps between its marks, so its centre is a mean and needn't be a level. Weight in a distant band can pull a mark far out, and the centre too.", "The shares of the highest filled and the lowest empty state are means over any states that are degenerate with them. Those within 0.3 eV can differ, since a flatter band nearby can outweigh that state.", "The rest of the states lies in shells that aren't named, such as most elements' outer s, or in no orbital, as between the atoms. Most metals' empty p shells aren't projected on, so their neighbours' counts and shares take in part of that weight.", "The empty d shell of Cs isn't projected on, so the other atoms' shares take in part of that weight.", "These states are calculated without spin–orbit coupling, which would split Bi 6p and Cs 5p.", "The remaining notes are on the crystal's structure and ground state.", "Without spin–orbit coupling, the gap in r²SCAN+rVV10 of a compound of Pb, Bi or Po can be far wider than the real one, as it is in PbTe and Bi₂Te₃.", "With spin–orbit coupling a gap in r²SCAN+rVV10 is usually too narrow, so it needn't be nearer the real one than the gap without."], "values": {"filled_shells": {"Cs 5p": {"electrons_per_atom": 6.0, "centre_eV": -7.76, "lower_mark_eV": -8.0, "upper_mark_eV": -7.6}, "Bi 6s": {"electrons_per_atom": 1.9, "centre_eV": -9.95, "lower_mark_eV": -13.4, "upper_mark_eV": -3.6}, "Bi 6p": {"electrons_per_atom": 2.3, "centre_eV": null, "lower_mark_eV": null, "upper_mark_eV": -1.6}, "S 3p": {"electrons_per_atom": 4.8, "centre_eV": -1.55, "lower_mark_eV": -4.0, "upper_mark_eV": -0.3}}, "shares_within_0.3_eV_of_the_valence_band_top_percent": {"S 3p": 84, "Bi 6s": 8, "Bi 6p": 5, "the rest": 3}, "shares_within_0.3_eV_of_the_conduction_band_bottom_percent": {"Bi 6p": 51, "S 3p": 23, "Bi 6s": 5, "the rest": 21}, "shares_of_the_highest_filled_state_percent": {"S 3p": 83, "Bi 6s": 8, "Bi 6p": 6, "the rest": 2}, "shares_of_the_lowest_empty_state_percent": {"Bi 6p": 52, "S 3p": 19, "Bi 6s": 5, "the rest": 24}}, "structure": {"cell": {"a": 7.756, "b": 9.572, "c": 7.315, "beta": 101.67}, "sites": [["Cs", "4e", 0.1327, 0.0668, 0.285], ["Bi", "4e", 0.4174, 0.6657, 0.3543], ["S", "4e", 0.1903, 0.7477, 0.5376], ["S", "4e", 0.3228, 0.0888, 0.8024]], "relaxed_in": "r²SCAN+rVV10", "starting_structure": "a calculated one from the Materials Project"}, "ground_state": {"method": "r²SCAN+rVV10", "program": "our DFT code", "energy_above_hull_meV_per_atom": 30, "magnetic_order": "none"}, "notes_on_the_results": {"notes": ["Part of Bi 6p lies far down, among the s bands, which pull its lower mark down to −11.3 eV, and can pull its centre too, which comes out at −3.67 eV, so neither is given as a value.", "The highest energy at which Cs 5p holds most of the states is −7.46 eV, and the next band begins 3.50 eV above that.", "The remaining notes are on the crystal's structure and ground state.", "The crystal lies 30 meV per atom above another structure of this formula, one built by analogy with a form of RbBiS₂, in space group R-3m."]}, "run_times": {"this_property": ["Our DFT code, r²SCAN+rVV10 single point with density of states (16 atoms, 48 k-points, 384-point k-mesh for the density of states): 51 s on 16 vCPUs (AMD EPYC)."]}}